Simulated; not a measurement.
{"material": "A free film of θ (C2/m) Al2O3 with (100) faces, 6 layers of cations thick, in a 2×1 cell, at its crystal's own lattice, with 3 × (H2O taken up) on each face of the cell", "series": ["A free film of θ (C2/m) Al2O3 with (100) faces, 6 layers of cations thick, in a 2×1 cell, at its crystal's own lattice, with n × (H2O taken up) on each face of the cell. What changes is the number n.", "A free film of θ (C2/m) Al2O3 with (100) faces, 6 layers of cations thick, in a 2×1 cell, at its crystal's own lattice, with both faces ended alike. What changes is the ending."], "method": "Plane-wave PAW DFT in VASP 6.6.1, with static nuclei and a 600 eV cutoff, on a neutral periodic film of Al24O42H12 with 14 Å of vacuum and a dipole correction. It was cut from the crystal's r²SCAN+rVV10 structure (indexed on a cell of 11.771, 2.904 and 5.610 Å at 90.0°, 104.0° and 90.0°), with a face of 5.807 × 5.610 Å at 90.0°. Energies are on a 2×2 k-mesh that is shifted off Γ. Levels are on a 2×2 one with Γ, which can miss a band's edge, and so are HSE06's energies, as differences from r²SCAN+rVV10's. One-shot HSE06 is HSE06's energy and levels on r²SCAN+rVV10's orbitals, without self-consistency. There is no vibrational energy, substrate or electrode. The learned potential PET-MAD, with an electrostatic term of ours, relaxed 860 arrangements of a face on 2 cuts of the crystal, with the inside held, and then 64 whole films. With its steps, r²SCAN+rVV10 relaxed 8 structures, and this is the lowest that keeps the phase. The others ended +0.08, +0.71, +0.73, +0.73, +0.75, +0.77 and +0.77 eV from it. No larger cell was searched, and no other phase unless the film fell into it. Its cations were cut only as they can be in the face's smallest cell. Every atom was free, with no symmetry. The other functionals' values are single points on that structure and on its crystal's. By our own marks, a film keeps its phase if at most a twentieth of its middle layers' bonds break, as few are new, and as vectors they lie within 0.35 Å of the crystal's on average. A bond that moves by over 1.2 Å counts as broken.", "known_errors": ["r²SCAN+rVV10's adsorption energies of water, with no vibrations, against 10 heats measured on oxides' powders: 39% off on average (our mark is 25%), and 10 are too large in size; the changes between them are 59% off (mark 50%), and 26 of 33 go the right way. This missed our marks.", "r²SCAN+rVV10's adsorption energies of water and ammonia, with no vibrations, against 6 from thermal desorption off single faces of TiO2 and MgO: 24% off on average (our mark is 25%), and 5 are too large in size; the changes between them are 40% off (mark 50%), and 6 of 6 go the right way. This met our marks.", "r²SCAN+rVV10's surface energies with water, against 7 measured on powders: 62% off on average (our mark is 25%), and 0 are too large in size; the changes between them are 92% off (mark 50%), and 13 of 17 go the right way. This missed our marks.", "The crystals' ionisation energies in HSE06, one-shot or self-consistent, against 9 from photoemission on oxides and GaN: 7% off on average (our mark is 10%), and 3 are too large in size; the changes between them are 71% off (mark 50%), and 24 of 27 go the right way. This missed our marks.", "A search with twice the effort, from another seed, found a lower form, by over 0.02 J/m², in 3 of 34 films with an ending or moved ions that keep their phase. The largest gain was 0.09 J/m², or 8% of their mean surface energy.", "The records give the forms so found, but a film with no such start may have missed as much.", "With hydrogen on the faces, the levels depend on which of several nearly tied arrangements is lowest. In 33 of our first 94 watered films with several forms, those within 0.1 eV of each other differed by over 0.5 eV in the vacuum's step, and by up to 1.9 eV, or 30% of an ionisation energy.", "In PBEsol, Quantum ESPRESSO's energies for each area differ from VASP's by 1.1% on average, in 82 of our bare films.", "On average over the 27 of our bare Al2O3 films that had both, one-shot HSE06 differs from self-consistent HSE06 by 0.2% in the energy for each area, +0.06 eV (+0.8%) in the ionisation energy and -0.01 eV (-0.2%) in the gap."], "doubts": ["Some of these results are doubtful; see the notes after them."], "thickness_at_the_crystal's_density_nm": 1.71, "r²SCAN+rVV10_phase": "Of the 52 bonds that its middle has as cut, it has broken 0, and it has made 0 new. As vectors they lie 0.00 Å from the crystal's. The coordination there is 4.9. So it keeps its phase.", "energies": {"about": "The film's energy over that of its crystal and the gases, for the area of its two faces, so it's their mean. The cell takes up 6 H2O, as free molecules at 0 K.", "surface_energy_J_per_m2": {"r²SCAN+rVV10": -0.477, "r²SCAN": -0.485, "PBEsol": -0.663, "LDA": -1.042, "one-shot HSE06": -0.357}, "the_compound's_usual_phase": "α (corundum, R-3c)", "the_film's_energy_over_that_phase's_crystal_and_the_gases_meV_per_cation": {"r²SCAN+rVV10": -4.0, "r²SCAN": -27.6, "PBEsol": -17.6, "LDA": -48.8, "one-shot HSE06": -15.4}, "its_own_crystal's_part_of_that_meV_per_cation": {"r²SCAN+rVV10": 76.9, "r²SCAN": 54.6, "PBEsol": 94.7, "LDA": 127.8, "one-shot HSE06": 45.1}, "coverage": "9.21 × (H2O taken up) per nm²", "energy_of_the_change_from_the_bare_film_eV": {"for": "each (H2O taken up)", "r²SCAN+rVV10": -1.0, "r²SCAN": -0.869, "PBEsol": -0.944, "LDA": -1.325, "one-shot HSE06": -0.7, "methods_agree_on_the_sign": "yes"}}, "r²SCAN+rVV10_stress": {"about": "The film's stress beyond its crystal's, as the mean of its two faces. It's positive where a face would shrink, and x is along the cell's first axis.", "surface_stress_N_per_m": {"xx": -0.12, "yy": 0.43, "xy": 0.0}}, "levels_eV": {"the_top's_vacuum_over_the_bottom's": {"r²SCAN+rVV10": 0.0, "r²SCAN": 0.0, "PBEsol": 0.0, "LDA": 0.0}, "about_the_edges": "Against the vacuum beside each face. The film's own edges are its last filled and first empty levels, wherever in the film they lie. The crystal's edges are those of the bulk, placed by the mean potential at the middle layers' cations, so they leave out surface states and confinement.", "the_film's_own_edges": {"r²SCAN+rVV10": {"top": {"ionisation_energy": 7.55, "electron_affinity": 1.9}, "bottom": {"ionisation_energy": 7.55, "electron_affinity": 1.9}, "gap": 5.64}, "one-shot HSE06": {"top": {"ionisation_energy": 8.39, "electron_affinity": 1.74}, "bottom": {"ionisation_energy": 8.39, "electron_affinity": 1.74}, "gap": 6.65}}, "the_crystal's_edges": {"r²SCAN+rVV10": {"top": {"ionisation_energy": 7.49, "electron_affinity": 1.93}, "bottom": {"ionisation_energy": 7.49, "electron_affinity": 1.92}, "gap": 5.56}, "one-shot HSE06": {"top": {"ionisation_energy": 8.33, "electron_affinity": 1.76}, "bottom": {"ionisation_energy": 8.33, "electron_affinity": 1.76}, "gap": 6.57}}, "change_in_the_crystal's_ionisation_energy_from_the_bare_film_as_the_faces'_mean": {"r²SCAN+rVV10": 0.46, "one-shot HSE06": 0.45, "methods_agree_on_the_sign": "yes"}}, "r²SCAN+rVV10_structure": {"about": "Coordinations are Hoppe's effective ones, with their weighted bond lengths. An anion's charge is Bader's, with its hydrogens'. A face's anions are those down to 1.2 Å under its outer layer of cations.", "space_group_within_0.05_A": "P1", "its_cut_leaves_two_like_faces": true, "the_crystal": {"coordination": 4.9, "bond_A": 1.85, "bader_charge_e": 2.5, "anions": ["8 O on 3 cations at 1.81 Å, -1.66 e", "4 O on 4 cations at 1.93 Å, -1.68 e"]}, "layers_of_cations_from_the_top": {"coordination": [4.9, 4.9, 4.9, 4.9, 4.9, 4.9], "bond_A": [1.854, 1.85, 1.85, 1.85, 1.85, 1.853], "bader_charge_e": [2.5, 2.5, 2.5, 2.5, 2.5, 2.5]}, "spacings_between_them_A": [2.887, 2.842, 2.87, 2.842, 2.887], "their_changes_from_the_crystal's_percent": [0.7, 0.0, 0.1, 0.0, 0.7], "each_face's_anions_and_any_foreign_ones_inside": {"top": ["2 O on 2 cations at 1.74 Å, -1.59 e", "2 O on 3 cations at 1.83 Å, -1.66 e", "2 O on 4 cations at 1.93 Å, -1.68 e", "1 OH2 on 0 cations, +0.03 e", "2 OH2 on 1 cation at 1.93 Å, -0.08 e"], "bottom": ["2 O on 2 cations at 1.74 Å, -1.59 e", "2 O on 3 cations at 1.83 Å, -1.66 e", "2 O on 4 cations at 1.93 Å, -1.68 e", "1 OH2 on 0 cations, +0.03 e", "2 OH2 on 1 cation at 1.93 Å, -0.08 e"]}, "cell_A": [[5.807, 0.0, 0.0], [0.0, 5.61, 0.0], [0.0, 0.0, 34.8]], "fractional_positions": {"O": "0.6821 0.1993 0.7990; 0.4847 0.9359 0.7491; 0.0133 0.9359 0.7489; 0.9986 0.4902 0.7450; 0.5006 0.4911 0.7449; 0.7496 0.1849 0.6951; 0.2498 0.1864 0.6948; 0.7516 0.7388 0.6894; 0.2525 0.7368 0.6891; 0.5014 0.9498 0.6390; 0.0010 0.9499 0.6389; 0.0011 0.4963 0.6350; 0.5021 0.4961 0.6350; 0.2516 0.2106 0.5834; 0.7516 0.2105 0.5834; 0.2515 0.7293 0.5807; 0.7515 0.7295 0.5806; 0.0016 0.4434 0.5291; 0.5016 0.4434 0.5291; 0.5015 0.9915 0.5252; 0.0016 0.9915 0.5252; 0.7515 0.2023 0.4748; 0.2516 0.2023 0.4748; 0.7515 0.7505 0.4709; 0.2516 0.7505 0.4709; 0.0015 0.4644 0.4193; 0.5015 0.4646 0.4193; 0.0015 0.9835 0.4166; 0.5016 0.9833 0.4165; 0.7521 0.6979 0.3650; 0.2512 0.6977 0.3650; 0.2509 0.2441 0.3610; 0.7514 0.2443 0.3610; 0.5026 0.4573 0.3108; 0.0016 0.4554 0.3106; 0.4998 0.0078 0.3052; 0.9997 0.0093 0.3048; 0.7506 0.7031 0.2551; 0.2487 0.7041 0.2550; 0.2634 0.2584 0.2510; 0.7348 0.2584 0.2509; 0.9323 0.9950 0.2010", "H": "0.8408 0.2213 0.7914; 0.6048 0.3391 0.7882; 0.5784 0.0310 0.7688; 0.1725 0.9714 0.7563; 0.4999 0.7568 0.7540; 0.0000 0.7529 0.7530; 0.2501 0.4414 0.2469; 0.7500 0.4375 0.2460; 0.4226 0.2229 0.2436; 0.8285 0.1633 0.2312; 0.8549 0.8552 0.2117; 0.0909 0.9730 0.2087", "Al": "0.2490 0.4650 0.7181; 0.7507 0.4655 0.7175; 0.5003 0.9781 0.6941; 0.9999 0.9781 0.6937; 0.2518 0.7053 0.6343; 0.7513 0.7063 0.6342; 0.5017 0.2199 0.6115; 0.0016 0.2203 0.6115; 0.0016 0.7201 0.5524; 0.5015 0.7201 0.5524; 0.2517 0.2334 0.5300; 0.7516 0.2335 0.5300; 0.0016 0.9604 0.4699; 0.5016 0.9604 0.4699; 0.7515 0.4737 0.4475; 0.2516 0.4737 0.4475; 0.2515 0.9737 0.3885; 0.7516 0.9741 0.3884; 0.0013 0.4878 0.3658; 0.5018 0.4888 0.3657; 0.2500 0.2160 0.3062; 0.7503 0.2162 0.3059; 0.0007 0.7287 0.2825; 0.4991 0.7292 0.2819"}}, "notes_on_the_results": {"doubts": ["The bare film that its change counts from lies on another cut of the crystal, so that change includes rearranging the film from one cut to the other.", "Some of its molecules are on no cation, and can turn at little cost, so its levels and the vacuum's step are those of just one of many nearly tied arrangements."]}, "run_times": ["a crystal's r²SCAN+rVV10 relaxation in VASP, with steps from PET-MAD (10 atoms): 394 s on 16 vCPUs (Intel Xeon).", "a search of the faces with the learned potential PET-MAD, 6 runs (30 to 78 atoms): 176 to 809 s each on 16 vCPUs (AMD EPYC, Intel Xeon).", "a film's r²SCAN+rVV10 relaxation in VASP, with steps from PET-MAD (30 atoms): 309 s on 16 vCPUs (AMD EPYC).", "a film's r²SCAN+rVV10 relaxation in VASP, with steps from PET-MAD, 8 runs (78 atoms): 493 to 912 s each on 32 vCPUs (AMD EPYC, Intel Xeon).", "relaxations with the learned potential PET-MAD, 2 runs (30 to 78 atoms): 32 to 64 s each on 8 vCPUs (Intel Xeon).", "a film's single points in VASP, in r²SCAN+rVV10, r²SCAN, PBEsol and the LDA, with Bader's charges by critic2 (78 atoms): 704 s on 32 vCPUs (Intel Xeon).", "a film's one-shot HSE06 single point in VASP, after one in r²SCAN+rVV10, 2 runs (30 to 78 atoms): 154 to 724 s each on 16 vCPUs (AMD EPYC, Intel Xeon).", "a crystal's single points in VASP, in r²SCAN+rVV10, r²SCAN, PBEsol and the LDA, with Bader's charges by critic2, 2 runs (10 to 20 atoms): 132 to 187 s each on 16 vCPUs (AMD EPYC).", "a crystal's one-shot HSE06 single point in VASP, after one in r²SCAN+rVV10 (20 atoms): 72 s on 16 vCPUs (Intel Xeon).", "a crystal's one-shot HSE06 single point in VASP, after one in r²SCAN+rVV10, 3 runs (10 atoms): 91 to 212 s each on 8 vCPUs (AMD EPYC).", "a crystal's r²SCAN+rVV10 relaxation in VASP, with steps from PET-MAD (10 atoms): 409 s on 8 vCPUs (AMD EPYC).", "a crystal's single points in VASP, in r²SCAN+rVV10, r²SCAN, PBEsol and the LDA, with Bader's charges by critic2, 2 runs (10 atoms): 132 to 185 s each on 8 vCPUs (AMD EPYC).", "a film's single points in VASP, in r²SCAN+rVV10, r²SCAN, PBEsol and the LDA, with Bader's charges by critic2 (30 atoms): 259 s on 16 vCPUs (AMD EPYC).", "a film's HSE06 single point in VASP, after one in r²SCAN+rVV10 (30 atoms): 613 s on 32 vCPUs (AMD EPYC).", "a crystal's HSE06 single point in VASP, after one in r²SCAN+rVV10 (10 atoms): 283 s on 16 vCPUs (AMD EPYC).", "a molecule's r²SCAN+rVV10 relaxation in VASP, and its single points in the other functionals (3 atoms): 457 s on 16 vCPUs (AMD EPYC)."]}